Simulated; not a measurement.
{"formula": "Na2RhO2F", "space_group": "P-3m1", "property": "Bader charges", "method": {"name": "r²SCAN, with Bader's analysis of the density", "program": "our DFT code", "known_error": "In our tests on over 100 crystals, our DFT code's and VASP's mean charges of an element differed by 0.01 e in the median, and by about 0.3 e at most, in perchlorates, where our DFT code's match a calculation with all the electrons."}, "notes": ["A Bader charge is not an oxidation state: in a salt it's usually smaller, and in an alloy it also counts how the atoms share the space.", "Our own script averages the atoms' charges, and gives any maximum of the density on a bond between two like atoms of a non-metal or metalloid to those atoms.", "The remaining notes are on the crystal's structure and ground state.", "In our tests on compounds of Rh, Ir, Pd, Pt or Au with oxygen or a halogen, the gap in r²SCAN was typically 30 to 50% narrower than HSE06's, which may itself be too wide."], "values": {"mean_charges_e": {"Na": 0.88, "Rh": 1.27, "O": -1.07, "F": -0.89}, "mean_basin_volumes_Å3": {"Na": 7.5, "Rh": 12.5, "O": 11.6, "F": 15.6}}, "structure": {"cell": {"a": 3.137, "c": 15.595}, "sites": [["Na", "1a", 0, 0, 0], ["Na", "1b", 0, 0, 0.5], ["Na", "2d", "1/3", "2/3", 0.1745], ["Rh", "2d", "1/3", "2/3", 0.6627], ["O", "2c", 0, 0, 0.2722], ["O", "2d", "1/3", "2/3", 0.4023], ["F", "2d", "1/3", "2/3", 0.9128]], "relaxed_in": "r²SCAN", "starting_structure": "a calculated one, made by putting other elements into a structure from the Materials Project or the Crystallography Open Database and relaxing it with the learned potential PET-OMat"}, "ground_state": {"method": "r²SCAN", "program": "our DFT code", "energy_above_hull_meV_per_atom": 4, "magnetic_order": "none"}, "notes_on_the_results": {"notes": ["The remaining notes are on the crystal's structure and ground state.", "The crystal's relaxation began in space group C2/m with 12 atoms in the primitive cell, and ended within 0.03 Å of the higher symmetry of space group P-3m1."]}, "run_times": {"this_property": ["Our DFT code, r²SCAN single point with Bader charges (12 atoms, 288 k-points): 31 s on 4 vCPUs (Intel Xeon)."]}}